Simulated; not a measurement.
{"formula": "ZnInGaO4", "crystal": "ordered InGaZnO4", "space_group": "R3m", "property": "how much a point defect lowers the lattice thermal conductivity", "of": {"defect": "W on In's site", "site": "3a (0, 0, 0.2153)", "charge": 2, "unpaired_electrons": 1, "guest's_distance_from_that_site_in_r²SCAN_Å": 0.07, "masses_amu": {"W": 183.8, "In": 114.8}, "1e20_per_cm3_as_percent_of_the_atoms": 0.12}, "series": ["Defects on In's site in ordered InGaZnO4, at a charge of +2, as scatterers of heat", "W on In's site in ordered InGaZnO4, at each charge, as a scatterer of heat", "W on In's site in different crystals, at a charge of +2, as a scatterer of heat"], "method": {"programs": "VASP 6.6.1 for the forces, phono3py 4.13 for three-phonon scattering and the Boltzmann equation, FourPhonon 1.3 for four-phonon scattering, and our own scripts for the sum over the three lowest branches, isotope scattering (by Tamura's formula), relaxations, force constants and T-matrix", "steps": ["The defect's spin and starting structure were taken from a separate search of ours in VASP, among several structures. By that search's energies in r²SCAN, set against HSE06's band edges, this is its stable charge for Fermi levels from 1.95 to 2.62 eV above the valence-band top, in a gap of 3.03 eV.", "It was relaxed in r²SCAN in supercells of 63 and 175 sites, and from r²SCAN's structure in HSE06 and in PBEsol in 63, each at that method's own lattice constants, in a uniform background charge, with its spin held. Its distances and stretching constants are given for the large supercell in r²SCAN, and for the small one in the other two. ", "In each of those, force constants were calculated for the guest and its first neighbours, and for any far-moved or spin-bearing atoms and their neighbours, by moves of ±0.02 Å, with symmetry used for equivalent atoms. In r²SCAN's small supercell that was done for the nearest 14 atoms, out to about the second neighbours, and every method takes the outer ones' part from there. HSE06 and PBEsol take the change from the small supercell to the large one from r²SCAN. Further out, to about 9 Å, the change in the force constants comes from the defect's strain and the pure crystal's third-order constants.", "Each phonon's rate of scattering is the T-matrix's, which holds to all orders for one defect in an endless crystal (after Mingo and others, 2010). It's averaged over the defect's orientations, multiplied by the concentration, and added to the phonon's other rates. A rate that is given for a frequency is a weighted mean over the phonons within about 12% of it, each scaled to it as the fourth power (or within about 20% and as the square, for the pure crystal's). So near a sharp resonance it can be far from the rate at that very frequency. Mass and bonds interfere, so their separate parts don't add up to the whole. A resonance here is a frequency at which one scattering channel's phase shift rises through an odd multiple of π/2, where that channel scatters as strongly as it can. It may be sharp or very broad, and is counted only if the shift goes on by at least 0.1π before it falls back. The shifts are found with the crystal's spectrum smoothed over about 0.2% of its highest frequency, so a resonance that needs a sharper feature of that spectrum, such as a flat band's edge, isn't counted. In 200 tests on coarser grids of frequencies and wavevectors, 96% gave the same result within 3%. In the others the lowest resonance moved by up to 60%, or was found on only one grid.", "The pure crystal was relaxed in each method, at 0 K and with no thermal expansion. HSE06's was relaxed in r²SCAN with the hybrid's change in the forces and stress added, as found in a supercell of 63 atoms.", "Its harmonic force constants come from moving each atom by ±0.02 Å, in r²SCAN in a supercell of 224 atoms. HSE06's and PBEsol's are those, plus the method's own difference from r²SCAN in 63 atoms. Each supercell has one k-point, away from Γ, and a cutoff of 420 eV. The dipoles' long-range part has VASP's Born charges in PBEsol, and the electronic permittivity in r²SCAN from our DFT code. It's multiplied by 1.07 in HSE06 and 0.89 in PBEsol, as fitted to their distant force constants.", "Its third- and fourth-order constants were fitted to the forces in small, randomly shaken supercells, in r²SCAN and in PBEsol. HSE06 has no fit of its own. It takes r²SCAN's, with the third order multiplied by 0.97, the ratio of the two methods' cubic forces in one shaken supercell.", "The conductivity is the lattice's alone, with three-phonon, four-phonon and natural isotope scattering, and is a mean over directions unless one is named. Relaxation times were summed over a mesh of 4,761 wavevectors, except in the three lowest branches, which our own script summed over 6,000 distinct ones that crowd towards Γ. There the three- and four-phonon rates are interpolated, with the three-phonon ones near Γ calculated on meshes two and four times as fine. For longer waves than were calculated, both are taken to fall as the square of the frequency. What the full solution of the Boltzmann equation adds to the relaxation times' result was taken from a mesh of 729 wavevectors, and the tunnelling between branches was added."], "known_error": "This method missed our pass mark against measurements at 300 K. For 11 impurities that give few free carriers, r²SCAN's added thermal resistivity is typically off by a factor of 1.6, either way, where the mark was 1.5. The worst three are off by 2.5 to 3, and the conductivity itself typically by 22%. Of 21 pairs of their samples that differ clearly, 15 are in the right order. A twelfth impurity gave no result. No oxide is in that check. It's much worse for dopants that give free carriers. For five in Si, 3C-SiC and GaN, the measured added resistivity is typically four times r²SCAN's, and can be far more, probably because the carriers' own scattering is left out. So these values aren't those of a crystal with that many free carriers. The change in the force constants is cut off beyond the nearest atoms, in every method alike. Against r²SCAN's own forces for a frozen sound wave, on ten dopants, that put the bonds' part of the scattering off by about 10% in the middle of the acoustic band, and by a typical factor of 1.5 (2.7 at worst) at the lowest frequencies tested, either way. Against published calculations of 12 defects, r²SCAN's added resistivity is within 40% for nine. For three shallow dopants it's about two to four times smaller than theirs, which we haven't explained."}, "results": {"r²SCAN": {"mean_conductivity_at_300_K_without_free_carriers_W_per_m_K": {"pure": 24.6, "1e17 per cm³": 24.6, "1e18 per cm³": 24.5, "1e19 per cm³": 23.5, "1e20 per cm³": 18.6, "1e21 per cm³": 10.4}, "defects_per_cm3_that_lower_it_by": {"a tenth": 2.5e+19, "half": 5.7e+20}, "with_1e20_defects_per_cm3": {"fall_at_300_K_percent": 24, "added_thermal_resistivity_at_300_K_m_K_per_kW": 13, "conductivity_at_300_K_with_part_of_the_scattering_W_per_m_K": {"the change of mass alone": 22.8, "the change of the bonds alone": 19.1}, "other_conductivities_W_per_m_K": {"across c, at 300 K": {"pure": 27.8, "with_defects": 20.5}, "along c, at 300 K": {"pure": 18.2, "with_defects": 15.0}, "at 200 K": {"pure": 43.5, "with_defects": 29.2}, "at 400 K": {"pure": 17.2, "with_defects": 13.9}, "at 600 K": {"pure": 10.6, "with_defects": 9.17}, "with boundaries that limit free paths to 20 nm, at 300 K": {"pure": 5.76, "with_defects": 4.77}, "with boundaries that limit free paths to 100 nm, at 300 K": {"pure": 10.4, "with_defects": 7.69}, "with boundaries that limit free paths to 1000 nm, at 300 K": {"pure": 17.0, "with_defects": 12.0}}, "below_which_half_of_the_heat_is_carried_by_relaxation_times_at_300_K": {"frequency_THz": {"pure": 1.7}, "free_path_nm": {"pure": 180}}, "mean_scattering_rates_of_phonons_at_300_K_per_ns": {"0.5 THz": {"by_the_defects": 0.057, "by_their_mass_alone": 0.0059, "by_their_bonds_alone": 0.051, "in_the_pure_crystal": 1.8}, "1 THz": {"by_the_defects": 1.0, "by_their_mass_alone": 0.1, "by_their_bonds_alone": 0.92, "in_the_pure_crystal": 8.0}, "1.5 THz": {"by_the_defects": 9.2, "by_their_mass_alone": 0.69, "by_their_bonds_alone": 8.0, "in_the_pure_crystal": 21}, "2 THz": {"by_the_defects": 93, "by_their_mass_alone": 5.5, "by_their_bonds_alone": 80, "in_the_pure_crystal": 37}, "3 THz": {"by_the_defects": 67, "by_their_mass_alone": 14, "by_their_bonds_alone": 60, "in_the_pure_crystal": 130}, "4 THz": {"by_the_defects": 100, "by_their_mass_alone": 28, "by_their_bonds_alone": 93, "in_the_pure_crystal": 170}}}, "lowest_resonance": {"frequency_THz": 2.1}, "the_guest's_neighbours": [{"to": "1 O", "distance_Å": 1.96, "stretching_constant_eV_per_Å2": 7.5}, {"to": "2 O", "distance_Å": 1.98, "stretching_constant_eV_per_Å2": 6.9}, {"to": "3 O", "distance_Å": 2.02, "stretching_constant_eV_per_Å2": 6.4}], "In's_neighbours_in_the_pure_crystal": [{"to": "6 O", "distance_Å": 2.19, "stretching_constant_eV_per_Å2": 4.3}], "principal_stiffnesses_against_moving_that_atom_alone_eV_per_Å2": {"W": [20.8, 30.9, 31.1], "In in the pure crystal": [19.5, 19.5]}}, "HSE06": {"mean_conductivity_at_300_K_without_free_carriers_W_per_m_K": {"pure": 25.5, "1e17 per cm³": 25.5, "1e18 per cm³": 25.4, "1e19 per cm³": 24.5, "1e20 per cm³": 20.1, "1e21 per cm³": 11.9}, "defects_per_cm3_that_lower_it_by": {"a tenth": 3.3e+19, "half": 7.8e+20}, "with_1e20_defects_per_cm3": {"fall_at_300_K_percent": 21, "added_thermal_resistivity_at_300_K_m_K_per_kW": 11, "conductivity_at_300_K_with_part_of_the_scattering_W_per_m_K": {"the change of mass alone": 23.6, "the change of the bonds alone": 20.7}, "other_conductivities_W_per_m_K": {"across c, at 300 K": {"pure": 28.7, "with_defects": 22.1}, "along c, at 300 K": {"pure": 19.1, "with_defects": 16.2}, "at 200 K": {"pure": 44.8, "with_defects": 31.7}, "at 400 K": {"pure": 17.8, "with_defects": 14.8}, "at 600 K": {"pure": 11.0, "with_defects": 9.73}, "with boundaries that limit free paths to 20 nm, at 300 K": {"pure": 5.88, "with_defects": 4.91}, "with boundaries that limit free paths to 100 nm, at 300 K": {"pure": 10.7, "with_defects": 8.08}, "with boundaries that limit free paths to 1000 nm, at 300 K": {"pure": 17.4, "with_defects": 12.8}}, "below_which_half_of_the_heat_is_carried_by_relaxation_times_at_300_K": {"frequency_THz": {"pure": 1.7}, "free_path_nm": {"pure": 180}}, "mean_scattering_rates_of_phonons_at_300_K_per_ns": {"0.5 THz": {"by_the_defects": 0.03, "by_their_mass_alone": 0.0056, "by_their_bonds_alone": 0.025, "in_the_pure_crystal": 1.7}, "1 THz": {"by_the_defects": 0.5, "by_their_mass_alone": 0.099, "by_their_bonds_alone": 0.4, "in_the_pure_crystal": 8.2}, "1.5 THz": {"by_the_defects": 3.6, "by_their_mass_alone": 0.67, "by_their_bonds_alone": 2.7, "in_the_pure_crystal": 20}, "2 THz": {"by_the_defects": 36, "by_their_mass_alone": 4.3, "by_their_bonds_alone": 21, "in_the_pure_crystal": 35}, "3 THz": {"by_the_defects": 67, "by_their_mass_alone": 15, "by_their_bonds_alone": 60, "in_the_pure_crystal": 120}, "4 THz": {"by_the_defects": 100, "by_their_mass_alone": 29, "by_their_bonds_alone": 95, "in_the_pure_crystal": 170}}}, "lowest_resonance": {"frequency_THz": 2.2}, "the_guest's_neighbours": [{"to": "1 O"}, {"to": "1 O", "distance_Å": 1.94, "stretching_constant_eV_per_Å2": 7.9}, {"to": "2 O", "distance_Å": 2.02, "stretching_constant_eV_per_Å2": 6.5}, {"to": "1 O", "stretching_constant_eV_per_Å2": 6.0}, {"to": "1 O"}], "In's_neighbours_in_the_pure_crystal": [{"to": "6 O", "distance_Å": 2.19, "stretching_constant_eV_per_Å2": 4.1}], "principal_stiffnesses_against_moving_that_atom_alone_eV_per_Å2": {"W": [21.6, 31.3, 32.9], "In in the pure crystal": [19.5, 19.5]}}, "PBEsol": {"mean_conductivity_at_300_K_without_free_carriers_W_per_m_K": {"pure": 23.3, "1e17 per cm³": 23.3, "1e18 per cm³": 23.2, "1e19 per cm³": 22.1, "1e20 per cm³": 17.4, "1e21 per cm³": 9.61}, "defects_per_cm3_that_lower_it_by": {"a tenth": 2.4e+19, "half": 5.3e+20}, "with_1e20_defects_per_cm3": {"fall_at_300_K_percent": 25, "added_thermal_resistivity_at_300_K_m_K_per_kW": 15, "conductivity_at_300_K_with_part_of_the_scattering_W_per_m_K": {"the change of mass alone": 21.6, "the change of the bonds alone": 17.8}, "other_conductivities_W_per_m_K": {"across c, at 300 K": {"pure": 26.2, "with_defects": 19.0}, "along c, at 300 K": {"pure": 17.5, "with_defects": 14.2}, "at 200 K": {"pure": 41.0, "with_defects": 27.1}, "at 400 K": {"pure": 16.3, "with_defects": 13.0}, "at 600 K": {"pure": 10.2, "with_defects": 8.72}, "with boundaries that limit free paths to 20 nm, at 300 K": {"pure": 5.48, "with_defects": 4.47}, "with boundaries that limit free paths to 100 nm, at 300 K": {"pure": 9.81, "with_defects": 7.13}, "with boundaries that limit free paths to 1000 nm, at 300 K": {"pure": 16.0, "with_defects": 11.1}}, "below_which_half_of_the_heat_is_carried_by_relaxation_times_at_300_K": {"frequency_THz": {"pure": 1.6}, "free_path_nm": {"pure": 190}}, "mean_scattering_rates_of_phonons_at_300_K_per_ns": {"0.5 THz": {"by_the_defects": 0.071, "by_their_mass_alone": 0.0065, "by_their_bonds_alone": 0.065, "in_the_pure_crystal": 1.9}, "1 THz": {"by_the_defects": 1.3, "by_their_mass_alone": 0.12, "by_their_bonds_alone": 1.2, "in_the_pure_crystal": 8.4}, "1.5 THz": {"by_the_defects": 12, "by_their_mass_alone": 0.79, "by_their_bonds_alone": 11, "in_the_pure_crystal": 22}, "2 THz": {"by_the_defects": 130, "by_their_mass_alone": 10, "by_their_bonds_alone": 100, "in_the_pure_crystal": 40}, "3 THz": {"by_the_defects": 65, "by_their_mass_alone": 15, "by_their_bonds_alone": 52, "in_the_pure_crystal": 120}, "4 THz": {"by_the_defects": 100, "by_their_mass_alone": 21, "by_their_bonds_alone": 97, "in_the_pure_crystal": 190}}}, "lowest_resonance": {"frequency_THz": 2.0}, "the_guest's_neighbours": [{"to": "1 O"}, {"to": "1 O", "distance_Å": 1.97, "stretching_constant_eV_per_Å2": 7.1}, {"to": "2 O", "distance_Å": 2.0, "stretching_constant_eV_per_Å2": 7.0}, {"to": "1 O", "distance_Å": 2.02, "stretching_constant_eV_per_Å2": 6.4}, {"to": "1 O"}], "In's_neighbours_in_the_pure_crystal": [{"to": "6 O", "distance_Å": 2.19, "stretching_constant_eV_per_Å2": 4.1}], "principal_stiffnesses_against_moving_that_atom_alone_eV_per_Å2": {"W": [20.6, 30.0, 30.8], "In in the pure crystal": [9.7, 18.4, 18.4]}}}, "structure": {"host": {"cell_in_Å": {"r²SCAN": {"a": 3.317, "c": 25.809}, "HSE06": {"a": 3.313, "c": 25.837}, "PBEsol": {"a": 3.317, "c": 25.791}}, "sites_in_r²SCAN": [["Zn", "3a", 0.0, 0.0, -0.0004], ["In", "3a", 0.0, 0.0, 0.2153], ["Ga", "3a", 0.0, 0.0, 0.4313], ["O", "3a", 0.0, 0.0, 0.0973], ["O", "3a", 0.0, 0.0, 0.3548], ["O", "3a", 0.0, 0.0, 0.507], ["O", "3a", 0.0, 0.0, 0.9232]], "starting_structure": "a calculated one from the Materials Project"}, "the_guest's_place_in_r²SCAN_as_fractions_of_the_cell": [0.0, 0.999, 0.218], "nearby_atoms_in_r²SCAN_in_Å_from_the_guest_with_x_along_a_and_y_in_the_plane_of_a_and_b": [["W", 0.0, 0.0, 0.0], ["O", 0.0, -1.7, 0.98], ["O", -1.49, 0.86, 0.98], ["O", 1.49, 0.86, 0.98], ["O", 0.0, 1.7, -1.07], ["O", -1.49, -0.85, -1.07], ["O", 1.49, -0.85, -1.07], ["O", 0.0, 0.0, -3.18], ["In", 1.68, -2.89, -0.09], ["In", 1.67, 2.9, -0.08], ["In", -1.67, 2.9, -0.08], ["In", 3.35, 0.0, -0.08], ["In", -3.35, 0.0, -0.08], ["In", -1.68, -2.89, -0.09]]}, "notes": {"on all the methods": ["These values are for this defect alone, spread at random, with no clusters or precipitates. The higher concentrations may be far more than the crystal can dissolve.", "A charged defect comes with free carriers or with other defects that balance its charge, and their own scattering is left out, as is any heat that carriers conduct. For a shallow dopant, the free carriers can scatter more than the dopant does.", "The charge's pull on the ions is included only within the supercell. In 16 tests in r²SCAN, carrying it on to 11 Å by Coulomb's law typically raised the added resistivity by about 10% (from −4 to +21%), so it's probably a little low here, unless other charges screen that pull. The rates at the lowest frequencies typically rose by half, and at most nearly threefold, while some others fell. In 56 more tests it moved the lowest resonance by over 10% in about a tenth, and at most by a factor of two.", "Scattering by the defect's spin, or by its hopping between equivalent distortions, is left out.", "In r²SCAN the defect has less symmetry in the small supercell than in the large one. So where HSE06 and PBEsol split neighbours or stiffnesses that are alike in r²SCAN, that's probably their small supercell's doing.", "Spin–orbit coupling is left out.", "In r²SCAN, the added resistivity at 1e20 per cm³ changes by 0.21% without the finest mesh of wavevectors, by relaxation times, and by 33% if the second neighbours' own force constants come from the strain alone. So the change in the bonds reaches far, and some of it probably lies beyond the atoms that were moved.", "The real material's atoms are disordered, which scatters phonons strongly. This ordered model conducts much better, so a defect lowers its conductivity by a larger share.", "The pure crystal's own force constants and scattering rates were calculated once beforehand, in 1,491 core-hours, which the runs below leave out.", "VASP prints its BRMIX warning once in a charged cell's first, rough run, since that starts from neutral atoms' density. That one is harmless."], "on PBEsol": ["Its highest filled level lies only 0.27 eV below the lowest empty one of that spin. The force constants are sensitive to that gap, and phonons may also scatter by exciting the electrons, which is left out."]}, "run_times": ["r²SCAN relaxation in VASP, 2 runs (63 atoms): 1,274 to 1,703 s each on 16 vCPUs (AMD EPYC).", "r²SCAN force constants in VASP, 7 runs (63 atoms): 2,208 to 4,885 s each on 16 vCPUs (AMD EPYC, Intel Xeon).", "the change in the force constants, and the supercell's stability, 4 runs: 1 to 2 s each on 4 vCPUs (AMD EPYC, Intel Xeon).", "r²SCAN relaxation in VASP, 3 runs (175 atoms): 2,394 to 5,215 s each on 32 vCPUs (AMD EPYC, Intel Xeon).", "r²SCAN force constants in VASP, 5 runs (175 atoms): 6,227 to 8,946 s each on 32 vCPUs (AMD EPYC, Intel Xeon).", "the T-matrix, and the Boltzmann equation in phono3py, 3 runs: 192 to 306 s each on 16 vCPUs (AMD EPYC, Intel Xeon).", "the scattering's phase shifts, for any resonances, 3 runs: 75 to 101 s each on 16 vCPUs (AMD EPYC).", "HSE06 relaxation in VASP, 2 runs (63 atoms): 894 to 1,892 s each on 32 vCPUs (AMD EPYC).", "HSE06 single point, with the orbitals' phases, in VASP (63 atoms): 631 s on 32 vCPUs (Intel Xeon).", "HSE06 force constants in VASP, 7 runs (63 atoms): 2,400 to 3,762 s each on 32 vCPUs (AMD EPYC).", "PBEsol relaxation in VASP (63 atoms): 510 s on 16 vCPUs (Intel Xeon).", "PBEsol force constants in VASP, 2 runs (63 atoms): 571 to 2,515 s each on 16 vCPUs (Intel Xeon)."]}